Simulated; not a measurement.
{"material": "amorphous Sb₁₉Ge₁₂Se₆₉", "family": "infrared chalcogenide glasses", "design": {"base": "Se", "second": "Sb", "second_percent": 19, "third": "Ge", "third_percent": 12, "fourth": null, "fourth_percent": 0}, "nominal_atomic_percent": {"Ge": 12.0, "Sb": 19.0, "Se": 69.0}, "method": "One cell of this glass, which learned potentials quenched from the melt and DFT then relaxed. One cell's values scatter about the glass's. The melts were cooled under a load, which was chosen to bring six trial glasses near their measured densities. So fast a quench leaves more disorder than a real glass has, and the composition may really crystallise or unmix. The cells were relaxed in r²SCAN+rVV10 at one k-point, without spin, first by VASP and then more tightly by our DFT code, which moved this cell's atoms by up to 0.08 Å. The density, the neighbours, the spectrum and HSE06's levels are our DFT code's, of the cells as it left them. The moduli, the formation energy and any dielectric constant are VASP's, of the cells as VASP had left them. A cell counts as relaxed if no force is over 0.15 eV/Å. A learned potential proposes how the ions follow a strain or a field, and directions in which it slides are pinned. That can leave one cell's modulus a fifth too high. The moduli are Voigt's averages, an upper bound. Neighbours are counted within 0.4 Å of the sum of their covalent radii but not across four-membered rings, and their means are over the atoms. The mean bond length averages each kind of bond's median. The formation energy is from the elements' crystals and molecules, whose runs had their own cutoff and k-meshes, with no correction. The electrons' responses are plain r²SCAN's. The spectrum is our DFT code's, of independent electrons on a 2×2×2 mesh, with the empty bands raised by HSE06's shift. Tauc's line is fitted where α is 100,000 to 400,000 per cm. The index is at 1550 nm, from that spectrum alone. The index leaves out the defects' absorption, below the Tauc gap or under 0.25 eV in r²SCAN. From that cut up to the foot of the range of Tauc's fit, or to 0.2 eV above the cut if that is higher, ε₂ is capped by a curve of Tauc's form, (1 − cut/E)², which is scaled to meet the spectrum there, so that ε₂ falls to zero with no step. That shape is a choice. The cut, and the share of ε₂ that the cap keeps, are the whole glass's. A nearly gapless cell's index can be a fifth from the others'. In plain r²SCAN this cell's gap is 0.29 eV at Γ, but 0.11 eV on the spectrum's mesh, so a gap at Γ overstates its band gap.", "check_against_measurements": {"summary": "Against measurements on chalcogenide films and glasses, this method's mean error, and its root-mean-square error in a change, were: density 3% low and 4% (32 cases, and 1 with no value); Young's modulus 14% low and 20% (32 cases); index 7% high and 11% (18 cases); dielectric constant κ 4% high and 24% (8 cases, and 2 with no value); Tauc gap 22% low and 29% (27 cases). Over amorphous materials of all sorts, they were 1% high and 2% for 50 bond lengths, and 1% high and 13% for 53 coordination numbers. Between like materials the Tauc gap did no better than predicting no change. There were too few cases to judge dielectric constant κ. No formation energy or thermal conductivity was compared. The check didn't have the cap on the spectrum, or our DFT code's relaxation, spectra and levels, so the errors with those are untested.", "properties": {"density": {"bar": "met", "least_change_taken_as_resolved": "10%"}, "Young's modulus": {"bar": "missed, with an error in a change of 20%, against a bar of 13% and 44% for predicting no change", "least_change_taken_as_resolved": "22%"}, "refractive index": {"bar": "missed, with an error in a change of 11%, against a bar of 3.5% and 22% for predicting no change", "least_change_taken_as_resolved": "13%"}, "mean bond length": {"bar": "missed, with an error in a change of 2.7% among films, against a bar of 2% and 22% for predicting no change", "least_change_taken_as_resolved": "4%"}, "mean coordination number": {"bar": "missed, with an error in a change of 13% (15% among films), against a bar of 10% and 69% for predicting no change", "least_change_taken_as_resolved": "17%"}}, "failed": {"Tauc gap, between like materials": "an error in a change of 29%, against a bar of 9% and 24% for predicting no change"}}, "atoms_in_the_cell": {"Ge": 12, "Sb": 18, "Se": 67}, "density_g_per_cm3": 4.766, "youngs_modulus_gpa": null, "mean_coordination": 2.495, "mean_bond_length_angstrom": 2.498, "formation_energy_ev_per_atom": -0.157, "refractive_index": 2.872, "tauc_gap_ev": 1.492, "bulk_modulus_gpa": null, "shear_modulus_gpa": null, "hse06_gap_between_levels_at_gamma_ev": 0.413, "failures": ["It gave no response to a field. As VASP had left it, its gap in r²SCAN is under 0.25 eV, which is too narrow for a finite field."], "structure_from_the_learned_potential": {"cubic_cell_side_angstrom": 14.242, "positions_angstrom": {"Ge": [[1.456, 5.905, 12.123], [4.547, 8.403, 2.543], [13.34, 4.222, 5.713], [10.154, 6.851, 13.623], [7.689, 11.15, 5.091], [9.408, 8.341, 6.863], [12.695, 8.697, 1.563], [7.482, 9.295, 13.047], [7.022, 0.366, 12.703], [10.354, 12.495, 4.077], [13.737, 3.511, 2.816], [5.29, 3.792, 6.27]], "Sb": [[10.905, 10.577, 12.629], [4.449, 7.303, 12.981], [3.042, 2.49, 2.937], [12.933, 14.144, 2.011], [0.053, 2.769, 8.984], [11.782, 0.594, 6.644], [12.275, 13.79, 10.301], [4.138, 0.329, 7.725], [3.702, 11.126, 5.631], [4.983, 11.506, 10.172], [12.239, 5.002, 11.343], [0.711, 8.739, 4.171], [6.398, 7.116, 5.159], [1.307, 1.009, 13.772], [3.386, 4.043, 9.839], [6.272, 1.035, 2.283], [9.105, 4.915, 7.533], [7.491, 3.992, 11.14]], "Se": [[11.256, 9.848, 6.831], [10.476, 13.661, 12.377], [0.577, 7.708, 1.667], [6.359, 5.093, 7.967], [0.997, 5.557, 9.824], [3.122, 3.252, 6.95], [4.373, 9.087, 9.413], [10.374, 13.851, 8.605], [0.802, 8.796, 7.952], [7.379, 9.664, 6.946], [2.07, 8.162, 12.461], [5.823, 12.47, 7.905], [4.976, 0.69, 11.495], [7.773, 9.86, 10.693], [10.936, 10.255, 9.176], [6.899, 8.192, 2.849], [3.737, 8.087, 4.741], [2.868, 13.155, 13.199], [8.945, 10.543, 0.122], [8.711, 13.219, 5.653], [2.104, 10.992, 3.387], [0.805, 10.633, 6.489], [12.453, 12.723, 5.171], [9.477, 3.326, 9.688], [9.286, 6.794, 5.114], [3.301, 4.498, 12.616], [14.028, 0.28, 7.919], [9.465, 1.924, 3.97], [12.619, 2.35, 1.114], [2.186, 1.777, 10.249], [8.398, 13.274, 11.283], [13.478, 13.645, 13.705], [1.609, 11.987, 11.617], [6.524, 8.094, 9.794], [13.785, 5.412, 13.395], [5.649, 4.741, 4.164], [12.907, 10.503, 0.014], [10.384, 13.513, 1.921], [0.927, 5.592, 6.373], [2.566, 12.236, 9.462], [1.546, 4.403, 2.033], [12.326, 5.154, 3.798], [5.73, 11.682, 3.936], [6.67, 13.448, 0.469], [2.899, 13.717, 5.663], [14.215, 2.192, 4.772], [4.02, 6.527, 1.194], [8.45, 2.447, 6.016], [8.249, 2.774, 2.175], [9.4, 10.35, 3.661], [4.751, 2.666, 0.97], [12.904, 2.443, 11.16], [8.023, 2.437, 13.16], [9.567, 7.106, 8.894], [12.602, 9.751, 3.683], [7.765, 6.968, 13.428], [5.23, 9.867, 13.459], [12.921, 11.174, 9.922], [11.902, 3.853, 7.518], [5.851, 2.262, 9.919], [13.57, 7.338, 6.907], [6.171, 1.544, 5.979], [10.717, 7.372, 1.615], [11.167, 7.999, 11.892], [10.436, 4.538, 13.214], [1.903, 0.33, 1.986], [3.569, 10.419, 1.618]]}}, "structure_relaxed_by_dft": {"cubic_cell_side_angstrom": 14.278, "positions_angstrom": {"Ge": [[1.724, 5.798, 12.061], [4.515, 8.288, 2.521], [13.058, 4.289, 5.535], [10.355, 7.011, 13.605], [7.749, 11.202, 5.095], [9.406, 8.537, 6.987], [12.68, 8.534, 1.969], [7.612, 9.442, 12.976], [6.871, 0.477, 12.791], [10.376, 12.552, 3.936], [13.801, 3.42, 2.733], [5.456, 3.929, 6.305]], "Sb": [[11.326, 10.773, 13.134], [4.653, 7.268, 13.019], [3.018, 2.334, 2.987], [12.98, 13.965, 1.851], [14.261, 2.78, 8.82], [11.688, 0.513, 6.54], [11.973, 13.928, 10.228], [3.852, 0.114, 7.903], [3.796, 11.108, 5.647], [5.102, 11.564, 10.24], [12.447, 5.105, 11.329], [0.867, 8.395, 4.302], [6.552, 7.177, 5.09], [1.272, 0.958, 13.803], [3.484, 3.95, 9.623], [6.364, 1.084, 2.378], [8.946, 5.115, 7.72], [7.182, 4.024, 11.147]], "Se": [[11.135, 10.185, 7.003], [10.242, 13.799, 12.272], [0.54, 7.527, 1.777], [6.227, 5.432, 8.007], [1.222, 5.514, 9.75], [3.22, 3.465, 6.804], [4.414, 9.239, 9.354], [10.183, 13.76, 8.43], [0.56, 8.637, 8.337], [7.354, 9.804, 6.992], [2.272, 8.07, 12.416], [5.869, 12.665, 7.985], [4.806, 0.757, 11.592], [7.766, 10.073, 10.605], [11.348, 9.939, 9.384], [6.885, 8.293, 2.77], [3.689, 7.858, 4.706], [2.841, 13.145, 13.139], [9.016, 10.659, 0.107], [8.624, 13.406, 5.322], [2.048, 10.851, 3.493], [0.662, 10.141, 6.586], [12.469, 12.724, 5.053], [9.306, 3.542, 9.802], [9.321, 6.976, 5.199], [3.548, 4.397, 12.533], [13.898, 0.272, 7.893], [9.6, 1.924, 3.901], [12.869, 2.183, 0.966], [2.091, 1.781, 10.061], [8.154, 13.46, 11.244], [13.478, 13.599, 13.569], [1.476, 12.347, 11.404], [6.559, 8.221, 9.767], [14.08, 5.274, 13.323], [6.02, 4.781, 4.188], [12.982, 10.608, 0.844], [10.402, 13.6, 1.8], [0.485, 5.893, 6.263], [2.65, 12.255, 9.328], [1.613, 4.314, 2.062], [12.203, 5.025, 3.48], [5.72, 11.7, 3.975], [6.672, 13.555, 0.525], [2.798, 13.563, 5.705], [14.176, 2.274, 4.816], [4.097, 6.42, 1.141], [8.721, 2.587, 6.026], [8.384, 2.746, 2.113], [9.51, 10.35, 3.722], [4.785, 2.688, 1.12], [12.833, 2.536, 10.991], [7.873, 2.572, 13.197], [9.602, 7.316, 9.029], [12.617, 9.052, 4.273], [8.039, 7.099, 13.02], [5.359, 9.841, 13.567], [12.994, 11.439, 9.964], [11.694, 3.917, 7.365], [5.902, 2.052, 9.902], [13.221, 7.112, 7.616], [6.52, 1.773, 6.278], [10.59, 7.443, 1.632], [11.711, 8.314, 12.209], [10.682, 4.701, 13.215], [1.946, 0.185, 1.922], [3.475, 10.329, 1.697]]}}, "structure_as_vasp_had_left_it": {"cubic_cell_side_angstrom": 14.281, "positions_angstrom": {"Ge": [[1.705, 5.782, 12.048], [4.557, 8.308, 2.52], [13.047, 4.295, 5.544], [10.343, 7.006, 13.606], [7.773, 11.203, 5.097], [9.452, 8.525, 6.981], [12.674, 8.549, 1.937], [7.591, 9.434, 12.98], [6.868, 0.479, 12.81], [10.387, 12.566, 3.928], [13.786, 3.437, 2.734], [5.446, 3.934, 6.313]], "Sb": [[11.275, 10.782, 13.119], [4.64, 7.238, 13.019], [3.0, 2.353, 2.992], [12.976, 13.99, 1.849], [14.271, 2.768, 8.82], [11.683, 0.496, 6.552], [11.985, 13.926, 10.238], [3.873, 0.108, 7.901], [3.804, 11.104, 5.64], [5.114, 11.558, 10.243], [12.415, 5.092, 11.31], [0.867, 8.411, 4.274], [6.552, 7.182, 5.102], [1.258, 0.989, 13.799], [3.494, 3.939, 9.62], [6.335, 1.074, 2.402], [8.963, 5.115, 7.705], [7.189, 4.022, 11.148]], "Se": [[11.195, 10.173, 7.019], [10.25, 13.823, 12.297], [0.531, 7.555, 1.728], [6.224, 5.433, 8.014], [1.219, 5.494, 9.731], [3.208, 3.462, 6.818], [4.432, 9.233, 9.34], [10.189, 13.713, 8.442], [0.579, 8.652, 8.318], [7.398, 9.796, 6.992], [2.262, 8.054, 12.396], [5.889, 12.655, 7.985], [4.804, 0.747, 11.6], [7.781, 10.066, 10.61], [11.351, 9.941, 9.404], [6.93, 8.277, 2.772], [3.755, 7.906, 4.722], [2.833, 13.169, 13.152], [8.984, 10.645, 0.126], [8.644, 13.412, 5.336], [2.073, 10.862, 3.475], [0.666, 10.163, 6.57], [12.486, 12.734, 5.042], [9.308, 3.522, 9.794], [9.377, 6.959, 5.204], [3.53, 4.387, 12.547], [13.892, 0.242, 7.913], [9.589, 1.944, 3.926], [12.858, 2.204, 0.957], [2.097, 1.768, 10.061], [8.167, 13.476, 11.262], [13.477, 13.617, 13.567], [1.487, 12.348, 11.412], [6.578, 8.216, 9.76], [14.054, 5.274, 13.306], [5.998, 4.785, 4.193], [12.945, 10.638, 0.821], [10.392, 13.64, 1.804], [0.482, 5.886, 6.263], [2.661, 12.252, 9.334], [1.595, 4.338, 2.063], [12.189, 5.044, 3.49], [5.746, 11.699, 3.974], [6.664, 13.556, 0.54], [2.825, 13.581, 5.694], [14.156, 2.276, 4.814], [4.092, 6.431, 1.159], [8.708, 2.564, 6.074], [8.351, 2.756, 2.155], [9.531, 10.36, 3.712], [4.777, 2.693, 1.124], [12.848, 2.519, 11.0], [7.858, 2.581, 13.219], [9.634, 7.311, 9.033], [12.631, 9.083, 4.241], [8.023, 7.088, 13.023], [5.33, 9.83, 13.544], [12.999, 11.422, 10.026], [11.687, 3.917, 7.382], [5.903, 2.043, 9.91], [13.237, 7.128, 7.611], [6.498, 1.767, 6.276], [10.585, 7.44, 1.63], [11.714, 8.306, 12.22], [10.663, 4.691, 13.213], [1.928, 0.202, 1.918], [3.517, 10.345, 1.682]]}}, "notes_on_the_results": {"why_null": "Values of youngs_modulus_gpa, bulk_modulus_gpa and shear_modulus_gpa that aren't known to be sound are left out."}, "run_times": ["melt and quench on a learned NEP in LAMMPS, and an anneal on PET-MAD-S 1.6, 6 runs (97 to 103 atoms): 630 to 675 s each on 4 vCPUs (Intel Xeon).", "r²SCAN+rVV10 relaxation in our DFT code, 6 runs (97 to 103 atoms): 87 to 254 s each on 8 vCPUs (AMD EPYC).", "r²SCAN optical spectrum and HSE06 levels in our DFT code, 6 runs (97 to 103 atoms): 126 to 177 s each on 16 vCPUs (AMD EPYC)."]}